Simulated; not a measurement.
{"formula": "SrIrO3", "space_group": "C2/c", "property": "magnetic moments under pressure", "method": {"name": "r²SCAN, from cells of slightly less and more volume with the shape and atoms relaxed, at 0 K", "program": "dft", "known_error": "In our tests of r²SCAN on three strongly magnetic metals, the net moment's fall with pressure was within 12% of the measured one in two of them, but three times too small in YFe₂, and in 29 crystals whose d ln m/d ln V was 1 or more, another meta-GGA found no magnetic order in half, and typically differed by a factor of two in the rest."}, "notes": ["The values leave out spin–orbit coupling.", "The remaining notes are on the crystal's structure and ground state.", "The crystal's structure is within 0.1 Å of space group R-3c.", "Without a U, r²SCAN can turn an insulating oxide or halide with moments into a metal.", "The magnetic orders were compared without spin–orbit coupling, which is strong on Ir, and can change which is lowest.", "r²SCAN can give a metal moments that are too large, or that the real one lacks, and can choose the wrong order."], "caution": "Some of these results are doubtful; see the notes after them.", "structure": {"cell": {"a": 9.409, "b": 5.671, "c": 5.496, "beta": 123.1}, "sites": [["Sr", "4e", 0, 0.2486, 0.25], ["Ir", "4c", 0.25, 0.25, 0], ["O", "4e", 0, 0.6749, 0.25], ["O", "8f", 0.2112, 0.0327, 0.679]], "relaxed_in": "r²SCAN", "starting_structure": "a calculated one from the Open Quantum Materials Database"}, "values": {"log_moment_slope_with_log_volume": 0.21, "hydrostatic_bulk_modulus_GPa": 188}, "measured": ["Measured on SrIrO3 (Pnma): bulk modulus 187.1 GPa."], "ground_state": {"method": "r²SCAN", "program": "dft", "energy_above_hull_meV_per_atom": 57, "magnetic_order": "ferromagnetic"}, "notes_on_the_results": {"notes": ["With 2% less and more volume (steps of 0.02 in ln V), and the shape and atoms relaxed, in the same magnetic order, the pressure changes by +3.93 and −3.59 GPa, which is a bulk modulus of 188 GPa. Each 1% of volume changes a by 0.46%, b by 0.25% and c by 0.41%, and the angles too.", "The integral of the spin density's size, which is 0.20 μB per atom, changes by −0.47% when squeezed and by +0.38% when stretched, so d ln m/d ln V is 0.21. The net moment changes by −0.004 and +0.003 μB per formula unit.", "Its elastic constants didn't settle whether the structure is mechanically stable, and these results are for it with its symmetry kept.", "The remaining notes are on the crystal's structure and ground state.", "The crystal lies 57 meV per atom above another structure of this formula, one built by analogy with a form of CaIrO₃, in space group Cmcm.", "Another structure of this formula, one from the Materials Project in space group C2/c, lies 21 meV per atom below the crystal.", "Spin–orbit coupling takes the ground state's largest spin moment from 0.47 to 0.17 μB."]}, "run_times": {"this_property": ["r²SCAN relaxation in a fixed cell, 9 runs (10 atoms, 9×9×9 k-mesh, spin-polarised): from 40 s (5 steps) to 80 s (6 steps) on 16 vCPUs (Intel Xeon), summing to 8.7 min."]}}